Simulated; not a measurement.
{"formula": "SrCa10Mg2", "space_group": "Fmmm", "property": "plasma frequency and Fermi velocity", "method": {"name": "r²SCAN", "program": "The DFT code and BoltzTraP2 26.3.1", "known_error": "In our tests on 28 metals, its plasma frequencies missed the measured ones by 13% in the median and were mostly too high, most of all in the magnets Fe and FeSn, at 1.7 and 2.6 times the measured."}, "notes": ["BoltzTraP2 interpolated the bands from 10456 irreducible k-points. The sums over the Fermi surface are at 300 K, without spin–orbit coupling. The plasma frequency is Drude's, unscreened. All electrons are taken to have one mean free path λ, which isn't calculated. Correlations that make electrons heavier are left out.", "These are the figures of the magnetic order that is given, and can change much with that order."], "caution": "The crystal's structure or ground state is in some doubt; see the notes after the results.", "values": {"plasma_frequency_eV": 3.11, "rms_fermi_velocity_1e5_m_per_s": 3.68, "resistivity_times_mean_free_path_1e-16_ohm_m2": 20.6, "lowest_plasma_frequency_eV": 2.79, "highest_plasma_frequency_eV": 3.54, "resistivity_times_mean_free_path_along_best_axis_1e-16_ohm_m2": 17.0, "resistivity_times_mean_free_path_along_worst_axis_1e-16_ohm_m2": 24.2}, "structure": {"cell": {"a": 7.002, "b": 17.487, "c": 17.745}, "sites": [["Sr", "4a", 0, 0, 0], ["Ca", "8e", 0.25, 0.25, 0], ["Ca", "16m", 0, 0.1026, 0.3877], ["Ca", "16m", 0, 0.168, 0.1817], ["Mg", "8d", 0.25, 0, 0.25]], "relaxed_in": "r²SCAN", "starting_structure": "a calculated one from the Alexandria database"}, "ground_state": {"method": "r²SCAN", "program": "dft", "energy_above_hull_meV_per_atom": 75, "magnetic_order": "ferromagnetic", "kind_of_order_is_decided_in_this_method": false}, "notes_on_the_results": {"notes": ["The plasma frequency is 3.54 eV along a, 2.95 along b and 2.79 along c, with a root mean square of 3.11.", "The resistivity times λ is 17.0 × 10⁻¹⁶ Ω m² along a, 22.1 along b and 24.2 along c, with a harmonic mean of 20.6.", "The mean plasma frequency is 2.14 eV for the majority spin and 2.25 eV for the minority spin, which add in squares. In these sums the two spins have 0.65 and 0.49 states per eV and atom, with root-mean-square velocities of 3.36 and 4.07 × 10⁵ m/s. With one relaxation time, the current's spin polarisation is 5%, in favour of the minority spin.", "The remaining notes are on the crystal's structure and ground state.", "The magnetic order is undecided, since no order with opposed spins was tried. DFT often gives a metal weak moments that the real one lacks, so this one's may not be real."]}, "run_times": {"this_property": ["r²SCAN single point with band energies, 28 runs (13 atoms, 160 k-points, spin-polarised): from 32 s (bands at 37 k-points) to 4.0 min (bands at 871 k-points) on 16 vCPUs, summing to 65 min.", "BoltzTraP2, band interpolation and Boltzmann transport, 5 runs (13 atoms): from 5 s (27 bands, 37 irreducible k-points) to 21 s (27 bands, 1,323 irreducible k-points) on 4 vCPUs (Intel Xeon), summing to 42 s.", "BoltzTraP2, band interpolation and Boltzmann transport, 2 runs (13 atoms): 48 s (28 bands, 3,496 irreducible k-points) and 7.2 min (27 bands, 10,456 irreducible k-points) on 32 vCPUs.", "Together these used 22 vCPU-hours."]}}